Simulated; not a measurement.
{"formula": "EuFe2P2", "space_group": "I4/mmm", "property": "orbital make-up of the electronic states", "method": {"name": "r²SCAN, with Löwdin's projections of the states", "program": "our DFT code", "known_error": "In our tests on 61 crystals, our DFT code and VASP agreed within 0.05 eV on a centre and 1 point on a share nine times in ten, but another choice of orbitals often changes a share by 10 to 60% of itself, and typically moves a centre by 0.1 eV, or by 0.3 for an early metal's d and 0.7 for a metal's p."}, "notes": ["Our DFT code projects the states on free atoms' orbitals, made orthogonal by Löwdin's method, and our own script averages over energy, so counts and shares are approximate.", "A shell's centre is the mean energy of the middle 80% of its filled states, over all its element's atoms, and its marks are the means around their 10% and 90% points. Its count includes its share of the bonds, so a formally empty shell has one too.", "Energies are from the Fermi level, and states are counted down to −12 eV, or −17 for Eu 5d and P 3p. A shell may have gaps between its marks, so its centre is a mean and needn't be a level. Weight in a distant band can pull a mark far out, and the centre too.", "Densities of states are of both spins, and are converged to about 5%, except beside narrow peaks and in dips. Those at the Fermi level are averaged over about 0.1 eV, so beside a steep edge they take in its tail.", "The rest of the states lies in shells that aren't named, such as most elements' outer s, or in no orbital, as between the atoms. Most metals' empty p shells aren't projected on, so their neighbours' counts and shares take in part of that weight.", "The d shell of Eu is wide enough to take in part of the neighbours' states, so its weight in the filled states and at the Fermi level can be too high.", "These states are calculated without spin–orbit coupling, which would split Eu 4f.", "The remaining notes are on the crystal's structure and ground state.", "r²SCAN can make the volume of a compound of divalent Eu 5% too small.", "r²SCAN puts europium's filled 4f states too high, which often closes a gap.", "In square sheets of Fe in tetrahedra, r²SCAN gives moments that are too large, and often a gap. Real crystals with such sheets are mostly metals, with smaller moments or, as in FeSe and LiFeAs, no magnetic order.", "r²SCAN can give a metal moments that are too large, or that the real one lacks, and can choose the wrong order."], "caution": "The crystal's structure or ground state is in some doubt; see the notes after the results.", "values": {"filled_shells": {"Eu 5d": {"electrons_per_atom": 1.8, "centre_eV": null, "lower_mark_eV": null, "upper_mark_eV": -0.7}, "Eu 4f": {"electrons_per_atom": 6.8, "centre_eV": -0.32, "lower_mark_eV": -0.5, "upper_mark_eV": -0.2}, "Fe 3d": {"electrons_per_atom": 6.8, "centre_eV": -2.63, "lower_mark_eV": -4.9, "upper_mark_eV": -0.6}, "P 3p": {"electrons_per_atom": 3.8, "centre_eV": -4.11, "lower_mark_eV": -5.9, "upper_mark_eV": -1.4}}, "states_at_the_fermi_level_per_eV_per_atom": 0.25, "mean_states_per_eV_per_atom_in_ranges_from_the_fermi_level": {"−1.5 to 0 eV": 1.67, "−0.3 to 0 eV": 2.02, "0 to 0.3 eV": 0.21, "0 to 1.5 eV": 0.67}, "shares_at_the_fermi_level_percent": {"Eu 4f": 49, "Fe 3d": 34, "P 3p": 7, "Eu 5d": 5, "the rest": 5}, "states_at_the_fermi_level_per_eV_per_atom_of_its_element": {"Eu 5d": 0.065, "Eu 4f": 0.62, "Fe 3d": 0.22, "P 3p": 0.045}}, "structure": {"cell": {"a": 3.811, "c": 11.41}, "sites": [["Eu", "2a", 0, 0, 0], ["Fe", "4d", 0, 0.5, 0.25], ["P", "4e", 0, 0, 0.3576]], "relaxed_in": "r²SCAN", "starting_structure": "a calculated one from the Materials Project"}, "ground_state": {"method": "r²SCAN", "program": "our DFT code", "energy_above_hull_meV_per_atom": 0, "magnetic_order": "antiferromagnetic"}, "notes_on_the_results": {"notes": ["Part of Eu 5d lies far down, among the s bands, which pull its lower mark down to −11.4 eV, and can pull its centre too, which comes out at −4.16 eV, so neither is given as a value.", "Within 1.5 eV of the Fermi level the density of states, per eV and atom and averaged over about 0.1 eV, is highest (5.52) at −0.30 eV. It stays above half of that from −0.42 to −0.18 eV. Within 1.5 eV of the Fermi level it is lowest (0.20) at +0.10 eV.", "The remaining notes are on the crystal's structure and ground state.", "In its magnetic order, a distortion strains the crystal by up to 1.2%, which is averaged out in the structure that is given."]}, "run_times": {"this_property": ["Our DFT code, r²SCAN single point with density of states (10 atoms, 294 k-points, 2,028-point k-mesh for the density of states, spin-polarised): 53 s on 16 vCPUs (AMD EPYC)."]}}